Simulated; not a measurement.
{"material": "amorphous Si₀.₉Hf₀.₁O₁.₄₅N₀.₃₆ on 4H-SiC", "family": "amorphous insulators on GaN and silicon carbide", "design": {"channel": "4H-SiC", "host": "Si", "guest": "Hf", "share": 0.1, "nitrogen": 0.2}, "what": "one periodic stack of amorphous Si₀.₉Hf₀.₁O₁.₄₅N₀.₃₆ and 4H-SiC(0001), with two interfaces", "formula": "Hf4C120H24N16O66Si155", "method": "Quenched from the melt with the learned potential PET-MAD, and partly relaxed in r²SCAN with the channel's inner planes held. The barriers use this stack's line-up, HSE06 edges for the channel, and dielectric-dependent PBE0 edges for the vibrating glass. The channel is two mirrored halves, whose backs are capped with hydrogen and face each other across a gap.", "check_against_measurements": {"summary": "Barriers for holes were compared with 18 photoemission values from three groups, mostly of simple oxides on GaN. A change of insulator within one group's values was 0.63 eV off, against 1.03 eV for predicting no change, but among the metal oxides alone it was hardly better than predicting no change. Barriers for electrons failed the same check (1.6 eV off, no better than no change), and oxynitrides, the interface's own dipole and the other properties are unchecked.", "properties": {"barrier for holes": {"bar": "missed, with an error in a change of 0.63 eV, where 0.5 was allowed and predicting no change gives 1.03", "least_change_taken_as_resolved": "0.65 eV"}}, "failed": {"barrier for electrons": "an error in a change of 1.63 eV, against a bar of 0.50 and 1.60 for predicting no change"}}, "known_limit": "Against 12 measured cases on GaN and SiC, ten of this method's conduction edges were within about 0.8 eV, as often high as low. MgO's was about 3 eV too low, and that of an oxide of Al and Ti 1.5 eV too high. So a change in the barrier for electrons between insulators was no better than predicting none.", "caveats": ["By our own rule, a cell is partly crystallised if its cations' strongest Bragg peak is over half a perfect crystal's. Glassy ones have 0.15 to 0.4 of it, and some lie between.", "The hybrid's gaps of these glasses can miss those of real films by about 2 eV either way. Silica's is 9.9 eV against a measured 8.9 (Afanas'ev and Stesmans, 2000), and MgO's barriers on GaN are 2.3 eV for holes and 0.1 for electrons, against a measured 1.2 and 2.8 (Supardan and colleagues, 2019)."], "against_photoemission": "This very pair wasn't compared. In the check's SiO₂ on 4H-SiC, the insulator's conduction edge over the channel's valence edge is 0.13 eV above one group's measured value, and the barrier for holes is 0.88 eV above one group's measured value. Nitrogen moves the valence edge, and this design may miss by another amount.", "quench_ps": 13.8, "partly_crystallised": false, "strongest_bragg_peak_of_the_cations": 0.233, "barriers_ev": {"electrons": 2.85, "holes": 1.597}, "r2scan_gap_at_one_k_point_ev": 2.056, "largest_force_left_ev_angstrom": 0.096, "structure_from_learned_potential": {"lattice_angstrom": [[9.228, 5.328, 0.0], [-9.228, 5.328, 0.0], [0.0, 0.0, 46.924]], "sites_fractional": [["Si", 0.9984, 0.5006, 0.5841], ["Si", 0.1702, 0.8429, 0.587], ["Si", 0.9966, 0.0046, 0.5846], ["Si", 0.1662, 0.3359, 0.5828], ["Si", 0.3314, 0.6688, 0.5826], ["Si", 0.3328, 0.1727, 0.5838], ["Si", 0.4974, 0.5014, 0.5843], ["Si", 0.6597, 0.8342, 0.5817], ["Si", 0.4987, 0.0007, 0.5829], ["Si", 0.6701, 0.3334, 0.5852], ["Si", 0.828, 0.6651, 0.5871], ["Si", 0.8324, 0.1669, 0.5822], ["C", 0.1638, 0.671, 0.5723], ["C", 0.3331, 0.0051, 0.5713], ["C", 0.1643, 0.1675, 0.5701], ["C", 0.3329, 0.5025, 0.57], ["C", 0.4951, 0.8345, 0.5682], ["C", 0.5035, 0.3366, 0.5715], ["C", 0.6653, 0.6672, 0.5717], ["C", 0.8304, 0.9999, 0.5701], ["C", 0.6652, 0.1673, 0.5702], ["C", 0.8322, 0.5027, 0.5716], ["C", 0.9977, 0.8343, 0.5737], ["C", 0.0001, 0.3355, 0.57], ["Si", 0.1658, 0.6678, 0.5309], ["Si", 0.3329, 0.0006, 0.5306], ["Si", 0.166, 0.1665, 0.5302], ["Si", 0.3335, 0.5005, 0.53], ["Si", 0.4991, 0.8335, 0.5292], ["Si", 0.5011, 0.3339, 0.5307], ["Si", 0.6665, 0.6661, 0.5307], ["Si", 0.8331, 0.0002, 0.53], ["Si", 0.6661, 0.1668, 0.5301], ["Si", 0.8329, 0.5008, 0.5309], ["Si", 0.9995, 0.833, 0.5316], ["Si", 0.0003, 0.3339, 0.53], ["C", 0.1667, 0.5, 0.5171], ["C", 0.3333, 0.8333, 0.5171], ["C", 0.1667, 1.0, 0.5171], ["C", 0.3333, 0.3333, 0.5171], ["C", 0.5, 0.6667, 0.5171], ["C", 0.5, 0.1667, 0.5171], ["C", 0.6667, 0.5, 0.5171], ["C", 0.8333, 0.8333, 0.5171], ["C", 0.6667, 1.0, 0.5171], ["C", 0.8333, 0.3333, 0.5171], ["C", 0.0, 0.6667, 0.5171], ["C", 0.0, 0.1667, 0.5171], ["Si", 0.1667, 0.5, 0.4767], ["Si", 0.3333, 0.8333, 0.4767], ["Si", 0.1667, 1.0, 0.4767], ["Si", 0.3333, 0.3333, 0.4767], ["Si", 0.5, 0.6667, 0.4767], ["Si", 0.5, 0.1667, 0.4767], ["Si", 0.6667, 0.5, 0.4767], ["Si", 0.8333, 0.8333, 0.4767], ["Si", 0.6667, 1.0, 0.4767], ["Si", 0.8333, 0.3333, 0.4767], ["Si", 0.0, 0.6667, 0.4767], ["Si", 0.0, 0.1667, 0.4767], ["C", 0.1667, 0.6667, 0.4633], ["C", 0.3333, 0.0, 0.4633], ["C", 0.1667, 0.1667, 0.4633], ["C", 0.3333, 0.5, 0.4633], ["C", 0.5, 0.8333, 0.4633], ["C", 0.5, 0.3333, 0.4633], ["C", 0.6667, 0.6667, 0.4633], ["C", 0.8333, 0.0, 0.4633], ["C", 0.6667, 0.1667, 0.4633], ["C", 0.8333, 0.5, 0.4633], ["C", 0.0, 0.8333, 0.4633], ["C", 0.0, 0.3333, 0.4633], ["Si", 0.1667, 0.6667, 0.423], ["Si", 0.3333, 0.0, 0.423], ["Si", 0.1667, 0.1667, 0.423], ["Si", 0.3333, 0.5, 0.423], ["Si", 0.5, 0.8333, 0.423], ["Si", 0.5, 0.3333, 0.423], ["Si", 0.6667, 0.6667, 0.423], ["Si", 0.8333, 0.0, 0.423], ["Si", 0.6667, 0.1667, 0.423], ["Si", 0.8333, 0.5, 0.423], ["Si", 0.0, 0.8333, 0.423], ["Si", 0.0, 0.3333, 0.423], ["C", 1.0, 0.5, 0.4097], ["C", 0.1667, 0.8333, 0.4097], ["C", 0.0, 0.0, 0.4097], ["C", 0.1667, 0.3333, 0.4097], ["C", 0.3333, 0.6667, 0.4097], ["C", 0.3333, 0.1667, 0.4097], ["C", 0.5, 0.5, 0.4097], ["C", 0.6667, 0.8333, 0.4097], ["C", 0.5, 1.0, 0.4097], ["C", 0.6667, 0.3333, 0.4097], ["C", 0.8333, 0.6667, 0.4097], ["C", 0.8333, 0.1667, 0.4097], ["Si", 1.0, 0.5, 0.3694], ["Si", 0.1667, 0.8333, 0.3694], ["Si", 0.0, 0.0, 0.3694], ["Si", 0.1667, 0.3333, 0.3694], ["Si", 0.3333, 0.6667, 0.3694], ["Si", 0.3333, 0.1667, 0.3694], ["Si", 0.5, 0.5, 0.3694], ["Si", 0.6667, 0.8333, 0.3694], ["Si", 0.5, 1.0, 0.3694], ["Si", 0.6667, 0.3333, 0.3694], ["Si", 0.8333, 0.6667, 0.3694], ["Si", 0.8333, 0.1667, 0.3694], ["C", 0.1667, 0.6667, 0.3559], ["C", 0.3333, 0.0, 0.3559], ["C", 0.1667, 0.1667, 0.3559], ["C", 0.3333, 0.5, 0.3559], ["C", 0.5, 0.8333, 0.3559], ["C", 0.5, 0.3333, 0.3559], ["C", 0.6667, 0.6667, 0.3559], ["C", 0.8333, 0.0, 0.3559], ["C", 0.6667, 0.1667, 0.3559], ["C", 0.8333, 0.5, 0.3559], ["C", 0.0, 0.8333, 0.3559], ["C", 0.0, 0.3333, 0.3559], ["H", 0.1667, 0.6667, 0.3331], ["H", 0.3333, 0.0, 0.3331], ["H", 0.1667, 0.1667, 0.3331], ["H", 0.3333, 0.5, 0.3331], ["H", 0.5, 0.8333, 0.3331], ["H", 0.5, 0.3333, 0.3331], ["H", 0.6667, 0.6667, 0.3331], ["H", 0.8333, 0.0, 0.3331], ["H", 0.6667, 0.1667, 0.3331], ["H", 0.8333, 0.5, 0.3331], ["H", 0.0, 0.8333, 0.3331], ["H", 0.0, 0.3333, 0.3331], ["Si", 0.9993, 0.5018, 0.0007], ["Si", 0.1668, 0.8342, 0.9981], ["Si", 0.0008, 0.0035, 0.0011], ["Si", 0.1678, 0.3324, 0.9996], ["Si", 0.3332, 0.6711, 0.0014], ["Si", 0.3276, 0.1654, 0.0009], ["Si", 0.5041, 0.5042, 0.9985], ["Si", 0.661, 0.8341, 0.0013], ["Si", 0.5018, 0.0083, 0.0016], ["Si", 0.6662, 0.3372, 0.0001], ["Si", 0.8388, 0.6762, 0.9987], ["Si", 0.8333, 0.1731, 0.9999], ["C", 0.1649, 0.6684, 0.013], ["C", 0.3311, 0.0008, 0.0132], ["C", 0.1657, 0.1689, 0.015], ["C", 0.3346, 0.5023, 0.012], ["C", 0.4988, 0.8381, 0.0151], ["C", 0.4979, 0.3339, 0.0125], ["C", 0.6694, 0.6713, 0.0129], ["C", 0.8309, 0.0026, 0.0121], ["C", 0.6686, 0.173, 0.0141], ["C", 0.8331, 0.5052, 0.013], ["C", 0.0035, 0.8376, 0.0132], ["C", 0.0024, 0.3358, 0.0132], ["Si", 0.1661, 0.6671, 0.0536], ["Si", 0.3323, 0.9997, 0.0537], ["Si", 0.1667, 0.1671, 0.0544], ["Si", 0.3336, 0.5001, 0.0532], ["Si", 0.4998, 0.8341, 0.0545], ["Si", 0.4997, 0.3335, 0.0534], ["Si", 0.6673, 0.6673, 0.0535], ["Si", 0.8327, 0.0006, 0.0535], ["Si", 0.6672, 0.168, 0.054], ["Si", 0.8331, 0.5011, 0.0535], ["Si", 0.0009, 0.8338, 0.0535], ["Si", 0.0006, 0.3336, 0.0536], ["C", 0.1667, 0.5, 0.067], ["C", 0.3333, 0.8333, 0.067], ["C", 0.1667, 1.0, 0.067], ["C", 0.3333, 0.3333, 0.067], ["C", 0.5, 0.6667, 0.067], ["C", 0.5, 0.1667, 0.067], ["C", 0.6667, 0.5, 0.067], ["C", 0.8333, 0.8333, 0.067], ["C", 0.6667, 1.0, 0.067], ["C", 0.8333, 0.3333, 0.067], ["C", 0.0, 0.6667, 0.067], ["C", 0.0, 0.1667, 0.067], ["Si", 0.1667, 0.5, 0.1073], ["Si", 0.3333, 0.8333, 0.1073], ["Si", 0.1667, 1.0, 0.1073], ["Si", 0.3333, 0.3333, 0.1073], ["Si", 0.5, 0.6667, 0.1073], ["Si", 0.5, 0.1667, 0.1073], ["Si", 0.6667, 0.5, 0.1073], ["Si", 0.8333, 0.8333, 0.1073], ["Si", 0.6667, 1.0, 0.1073], ["Si", 0.8333, 0.3333, 0.1073], ["Si", 0.0, 0.6667, 0.1073], ["Si", 0.0, 0.1667, 0.1073], ["C", 0.1667, 0.6667, 0.1208], ["C", 0.3333, 0.0, 0.1208], ["C", 0.1667, 0.1667, 0.1208], ["C", 0.3333, 0.5, 0.1208], ["C", 0.5, 0.8333, 0.1208], ["C", 0.5, 0.3333, 0.1208], ["C", 0.6667, 0.6667, 0.1208], ["C", 0.8333, 0.0, 0.1208], ["C", 0.6667, 0.1667, 0.1208], ["C", 0.8333, 0.5, 0.1208], ["C", 0.0, 0.8333, 0.1208], ["C", 0.0, 0.3333, 0.1208], ["Si", 0.1667, 0.6667, 0.161], ["Si", 0.3333, 0.0, 0.161], ["Si", 0.1667, 0.1667, 0.161], ["Si", 0.3333, 0.5, 0.161], ["Si", 0.5, 0.8333, 0.161], ["Si", 0.5, 0.3333, 0.161], ["Si", 0.6667, 0.6667, 0.161], ["Si", 0.8333, 0.0, 0.161], ["Si", 0.6667, 0.1667, 0.161], ["Si", 0.8333, 0.5, 0.161], ["Si", 0.0, 0.8333, 0.161], ["Si", 0.0, 0.3333, 0.161], ["C", 1.0, 0.5, 0.1743], ["C", 0.1667, 0.8333, 0.1743], ["C", 0.0, 0.0, 0.1743], ["C", 0.1667, 0.3333, 0.1743], ["C", 0.3333, 0.6667, 0.1743], ["C", 0.3333, 0.1667, 0.1743], ["C", 0.5, 0.5, 0.1743], ["C", 0.6667, 0.8333, 0.1743], ["C", 0.5, 1.0, 0.1743], ["C", 0.6667, 0.3333, 0.1743], ["C", 0.8333, 0.6667, 0.1743], ["C", 0.8333, 0.1667, 0.1743], ["Si", 1.0, 0.5, 0.2146], ["Si", 0.1667, 0.8333, 0.2146], ["Si", 0.0, 0.0, 0.2146], ["Si", 0.1667, 0.3333, 0.2146], ["Si", 0.3333, 0.6667, 0.2146], ["Si", 0.3333, 0.1667, 0.2146], ["Si", 0.5, 0.5, 0.2146], ["Si", 0.6667, 0.8333, 0.2146], ["Si", 0.5, 1.0, 0.2146], ["Si", 0.6667, 0.3333, 0.2146], ["Si", 0.8333, 0.6667, 0.2146], ["Si", 0.8333, 0.1667, 0.2146], ["C", 0.1667, 0.6667, 0.2281], ["C", 0.3333, 0.0, 0.2281], ["C", 0.1667, 0.1667, 0.2281], ["C", 0.3333, 0.5, 0.2281], ["C", 0.5, 0.8333, 0.2281], ["C", 0.5, 0.3333, 0.2281], ["C", 0.6667, 0.6667, 0.2281], ["C", 0.8333, 0.0, 0.2281], ["C", 0.6667, 0.1667, 0.2281], ["C", 0.8333, 0.5, 0.2281], ["C", 0.0, 0.8333, 0.2281], ["C", 0.0, 0.3333, 0.2281], ["H", 0.1667, 0.6667, 0.2509], ["H", 0.3333, 0.0, 0.2509], ["H", 0.1667, 0.1667, 0.2509], ["H", 0.3333, 0.5, 0.2509], ["H", 0.5, 0.8333, 0.2509], ["H", 0.5, 0.3333, 0.2509], ["H", 0.6667, 0.6667, 0.2509], ["H", 0.8333, 0.0, 0.2509], ["H", 0.6667, 0.1667, 0.2509], ["H", 0.8333, 0.5, 0.2509], ["H", 0.0, 0.8333, 0.2509], ["H", 0.0, 0.3333, 0.2509], ["Si", 0.017, 0.3084, 0.7799], ["Si", 0.1826, 0.1698, 0.7494], ["O", 0.4811, 0.7847, 0.8197], ["N", 0.6471, 0.1739, 0.7434], ["O", 0.4739, 0.4829, 0.6194], ["O", 0.016, 0.0206, 0.9665], ["O", 0.2999, 0.1499, 0.9657], ["O", 0.2098, 0.7947, 0.6736], ["O", 0.1686, 0.305, 0.9646], ["O", 0.0523, 0.0003, 0.7511], ["N", 0.6787, 0.3407, 0.9622], ["Si", 0.4881, 0.8503, 0.9554], ["O", 0.0283, 0.7719, 0.7761], ["Si", 0.4886, 0.8302, 0.6292], ["N", 0.7717, 0.8391, 0.6586], ["O", 0.6238, 0.8253, 0.9661], ["Si", 0.073, 0.9932, 0.8944], ["O", 0.8366, 0.1806, 0.6169], ["O", 0.3448, 0.6872, 0.6175], ["O", 0.2003, 0.6979, 0.9153], ["O", 0.9572, 0.2978, 0.7137], ["O", 0.1378, 0.1279, 0.918], ["Si", 0.4471, 0.2851, 0.7919], ["O", 0.331, 0.1987, 0.6183], ["O", 0.776, 0.8292, 0.9241], ["Si", 0.9874, 0.4522, 0.7285], ["O", 0.4749, 0.302, 0.9255], ["Hf", 0.5738, 0.66, 0.9298], ["Si", 0.8271, 0.7123, 0.6552], ["N", 0.0242, 0.83, 0.9142], ["Si", 0.7597, 0.5671, 0.716], ["Si", 0.171, 0.8977, 0.6554], ["Si", 0.5441, 0.4725, 0.8403], ["O", 0.9809, 0.4747, 0.6189], ["O", 0.3085, 0.3291, 0.6654], ["Si", 0.5112, 0.7474, 0.8514], ["O", 0.2213, 0.2068, 0.716], ["O", 0.5305, 0.6076, 0.8516], ["Si", 0.995, 0.8296, 0.7465], ["Si", 0.3421, 0.6936, 0.9039], ["N", 0.8393, 0.4765, 0.7319], ["N", 0.5061, 0.0075, 0.9651], ["O", 0.4634, 0.4259, 0.8091], ["O", 0.3111, 0.975, 0.9177], ["O", 0.8436, 0.3568, 0.9182], ["O", 0.8382, 0.1119, 0.8393], ["Si", 0.6881, 0.0821, 0.7694], ["O", 0.2719, 0.8364, 0.8024], ["O", 0.9881, 0.0228, 0.6189], ["N", 0.9982, 0.8505, 0.659], ["O", 0.6585, 0.8731, 0.8661], ["Si", 0.8892, 0.2791, 0.8311], ["N", 0.0148, 0.1289, 0.674], ["Hf", 0.4927, 0.1324, 0.9305], ["O", 0.1944, 0.8734, 0.6215], ["Si", 0.9467, 0.9771, 0.6523], ["Si", 0.1963, 0.1795, 0.6822], ["O", 0.4954, 0.9787, 0.6179], ["O", 0.4526, 0.9855, 0.8453], ["O", 0.0448, 0.34, 0.814], ["Si", 0.1979, 0.7646, 0.7084], ["O", 0.7726, 0.5974, 0.6816], ["O", 0.8073, 0.3461, 0.8112], ["O", 0.3288, 0.2104, 0.7664], ["Si", 0.8449, 0.3241, 0.6315], ["O", 0.1666, 0.8247, 0.9632], ["O", 0.9395, 0.9877, 0.8768], ["N", 0.6688, 0.9315, 0.7508], ["O", 0.0678, 0.7968, 0.7199], ["N", 0.004, 0.6309, 0.8277], ["N", 0.8071, 0.7373, 0.7365], ["N", 0.3549, 0.8682, 0.7234], ["O", 0.9828, 0.487, 0.9656], ["O", 0.0315, 0.444, 0.7617], ["O", 0.489, 0.832, 0.921], ["O", 0.6303, 0.8317, 0.6155], ["Si", 0.1577, 0.1565, 0.9515], ["O", 0.8059, 0.6475, 0.6225], ["Si", 0.7774, 0.2625, 0.8891], ["O", 0.1185, 0.587, 0.7123], ["O", 0.8339, 0.2012, 0.9652], ["Si", 0.8113, 0.0205, 0.8691], ["Si", 0.8455, 0.482, 0.8343], ["O", 0.5632, 0.0271, 0.7934], ["Si", 0.4401, 0.9121, 0.8149], ["N", 0.8632, 0.3665, 0.8605], ["Hf", 0.5577, 0.9908, 0.7187], ["Si", 0.0993, 0.7378, 0.8031], ["Si", 0.1707, 0.8242, 0.928], ["Si", 0.8956, 0.1942, 0.6852], ["O", 0.1241, 0.2644, 0.7648], ["N", 0.5307, 0.5129, 0.963], ["O", 0.8631, 0.7005, 0.9644], ["Si", 0.6597, 0.8699, 0.6772], ["O", 0.6042, 0.3487, 0.7764], ["O", 0.8731, 0.3077, 0.6644], ["O", 0.2417, 0.0622, 0.6698], ["N", 0.7082, 0.5689, 0.9195], ["O", 0.6987, 0.3266, 0.6201], ["O", 0.7138, 0.5151, 0.8375], ["O", 0.4005, 0.1619, 0.816], ["Hf", 0.4005, 0.1324, 0.8577], ["Si", 0.6071, 0.4344, 0.9426], ["O", 0.5991, 0.4284, 0.7245], ["O", 0.1866, 0.3417, 0.6176], ["Si", 0.6659, 0.3433, 0.7452], ["O", 0.6045, 0.7636, 0.7063], ["N", 0.7292, 0.0424, 0.6882], ["Si", 0.3273, 0.3403, 0.6314], ["O", 0.5022, 0.8235, 0.6631], ["O", 0.3716, 0.7214, 0.8704], ["O", 0.1994, 0.0316, 0.8713], ["O", 0.5967, 0.1822, 0.892], ["O", 0.8535, 0.1686, 0.7796], ["Si", 0.8418, 0.3476, 0.9519], ["O", 0.3736, 0.5668, 0.9127], ["Si", 0.854, 0.7345, 0.9295], ["O", 0.3488, 0.6988, 0.9668], ["O", 0.8077, 0.1282, 0.893], ["O", 0.4704, 0.3407, 0.8624], ["Si", 0.7033, 0.8165, 0.7347]]}, "structure_after_r2scan": {"lattice_angstrom": [[9.228, 5.328, 0.0], [-9.228, 5.328, 0.0], [0.0, 0.0, 46.924]], "sites_fractional": [["Si", 0.9981, 0.4964, 0.5843], ["Si", 0.1701, 0.8385, 0.5866], ["Si", 0.9966, 0.9998, 0.5844], ["Si", 0.1661, 0.3322, 0.583], ["Si", 0.3317, 0.6654, 0.5826], ["Si", 0.3327, 0.169, 0.5837], ["Si", 0.4971, 0.4978, 0.5845], ["Si", 0.6609, 0.8321, 0.5817], ["Si", 0.4987, 0.9973, 0.5831], ["Si", 0.6705, 0.3298, 0.5854], ["Si", 0.8285, 0.6608, 0.5868], ["Si", 0.8327, 0.1634, 0.5821], ["C", 0.1639, 0.6672, 0.5723], ["C", 0.3334, 0.0019, 0.5713], ["C", 0.164, 0.1641, 0.5701], ["C", 0.3327, 0.4994, 0.57], ["C", 0.4958, 0.8317, 0.5682], ["C", 0.5038, 0.3336, 0.5715], ["C", 0.6653, 0.6645, 0.5719], ["C", 0.8312, 0.997, 0.57], ["C", 0.665, 0.1638, 0.5702], ["C", 0.8326, 0.4992, 0.5714], ["C", 0.9979, 0.8307, 0.5734], ["C", 0.0005, 0.3324, 0.5699], ["Si", 0.1657, 0.6669, 0.531], ["Si", 0.3331, 0.0004, 0.5307], ["Si", 0.1659, 0.1659, 0.5303], ["Si", 0.3335, 0.5001, 0.5301], ["Si", 0.4991, 0.8332, 0.5293], ["Si", 0.5015, 0.3335, 0.5309], ["Si", 0.6664, 0.6656, 0.5309], ["Si", 0.8331, 0.9997, 0.53], ["Si", 0.6658, 0.1662, 0.5302], ["Si", 0.8329, 0.5, 0.5309], ["Si", 0.9995, 0.8323, 0.5316], ["Si", 0.0005, 0.3334, 0.5301], ["C", 0.1667, 0.5, 0.5171], ["C", 0.3333, 0.8333, 0.5171], ["C", 0.1667, 1.0, 0.5171], ["C", 0.3333, 0.3333, 0.5171], ["C", 0.5, 0.6667, 0.5171], ["C", 0.5, 0.1667, 0.5171], ["C", 0.6667, 0.5, 0.5171], ["C", 0.8333, 0.8333, 0.5171], ["C", 0.6667, 1.0, 0.5171], ["C", 0.8333, 0.3333, 0.5171], ["C", 0.0, 0.6667, 0.5171], ["C", 0.0, 0.1667, 0.5171], ["Si", 0.1667, 0.5, 0.4767], ["Si", 0.3333, 0.8333, 0.4767], ["Si", 0.1667, 1.0, 0.4767], ["Si", 0.3333, 0.3333, 0.4767], ["Si", 0.5, 0.6667, 0.4767], ["Si", 0.5, 0.1667, 0.4767], ["Si", 0.6667, 0.5, 0.4767], ["Si", 0.8333, 0.8333, 0.4767], ["Si", 0.6667, 1.0, 0.4767], ["Si", 0.8333, 0.3333, 0.4767], ["Si", 0.0, 0.6667, 0.4767], ["Si", 0.0, 0.1667, 0.4767], ["C", 0.1667, 0.6667, 0.4633], ["C", 0.3333, 0.0, 0.4633], ["C", 0.1667, 0.1667, 0.4633], ["C", 0.3333, 0.5, 0.4633], ["C", 0.5, 0.8333, 0.4633], ["C", 0.5, 0.3333, 0.4633], ["C", 0.6667, 0.6667, 0.4633], ["C", 0.8333, 0.0, 0.4633], ["C", 0.6667, 0.1667, 0.4633], ["C", 0.8333, 0.5, 0.4633], ["C", 0.0, 0.8333, 0.4633], ["C", 0.0, 0.3333, 0.4633], ["Si", 0.1667, 0.6667, 0.423], ["Si", 0.3333, 0.0, 0.423], ["Si", 0.1667, 0.1667, 0.423], ["Si", 0.3333, 0.5, 0.423], ["Si", 0.5, 0.8333, 0.423], ["Si", 0.5, 0.3333, 0.423], ["Si", 0.6667, 0.6667, 0.423], ["Si", 0.8333, 0.0, 0.423], ["Si", 0.6667, 0.1667, 0.423], ["Si", 0.8333, 0.5, 0.423], ["Si", 0.0, 0.8333, 0.423], ["Si", 0.0, 0.3333, 0.423], ["C", 1.0, 0.5, 0.4097], ["C", 0.1667, 0.8333, 0.4097], ["C", 0.0, 0.0, 0.4097], ["C", 0.1667, 0.3333, 0.4097], ["C", 0.3333, 0.6667, 0.4097], ["C", 0.3333, 0.1667, 0.4097], ["C", 0.5, 0.5, 0.4097], ["C", 0.6667, 0.8333, 0.4097], ["C", 0.5, 1.0, 0.4097], ["C", 0.6667, 0.3333, 0.4097], ["C", 0.8333, 0.6667, 0.4097], ["C", 0.8333, 0.1667, 0.4097], ["Si", 1.0, 0.5, 0.3694], ["Si", 0.1667, 0.8333, 0.3694], ["Si", 0.0, 0.0, 0.3694], ["Si", 0.1667, 0.3333, 0.3694], ["Si", 0.3333, 0.6667, 0.3694], ["Si", 0.3333, 0.1667, 0.3694], ["Si", 0.5, 0.5, 0.3694], ["Si", 0.6667, 0.8333, 0.3694], ["Si", 0.5, 1.0, 0.3694], ["Si", 0.6667, 0.3333, 0.3694], ["Si", 0.8333, 0.6667, 0.3694], ["Si", 0.8333, 0.1667, 0.3694], ["C", 0.1667, 0.6667, 0.3559], ["C", 0.3333, 0.0, 0.3559], ["C", 0.1667, 0.1667, 0.3559], ["C", 0.3333, 0.5, 0.3559], ["C", 0.5, 0.8333, 0.3559], ["C", 0.5, 0.3333, 0.3559], ["C", 0.6667, 0.6667, 0.3559], ["C", 0.8333, 0.0, 0.3559], ["C", 0.6667, 0.1667, 0.3559], ["C", 0.8333, 0.5, 0.3559], ["C", 0.0, 0.8333, 0.3559], ["C", 0.0, 0.3333, 0.3559], ["H", 0.1667, 0.6667, 0.3331], ["H", 0.3333, 0.0, 0.3331], ["H", 0.1667, 0.1667, 0.3331], ["H", 0.3333, 0.5, 0.3331], ["H", 0.5, 0.8333, 0.3331], ["H", 0.5, 0.3333, 0.3331], ["H", 0.6667, 0.6667, 0.3331], ["H", 0.8333, 0.0, 0.3331], ["H", 0.6667, 0.1667, 0.3331], ["H", 0.8333, 0.5, 0.3331], ["H", 0.0, 0.8333, 0.3331], ["H", 0.0, 0.3333, 0.3331], ["Si", 0.9993, 0.4991, 0.0003], ["Si", 0.1676, 0.8317, 0.9982], ["Si", 0.0015, 0.0008, 0.0009], ["Si", 0.1679, 0.3296, 0.9992], ["Si", 0.3334, 0.6682, 0.0013], ["Si", 0.3282, 0.1633, 0.0006], ["Si", 0.5052, 0.5009, 0.9983], ["Si", 0.662, 0.831, 0.0014], ["Si", 0.5031, 0.0055, 0.0013], ["Si", 0.6671, 0.3344, 0.0002], ["Si", 0.8398, 0.6741, 0.9989], ["Si", 0.8343, 0.1702, 0.0001], ["C", 0.1652, 0.6656, 0.0129], ["C", 0.3323, 0.9989, 0.013], ["C", 0.1663, 0.1667, 0.0148], ["C", 0.3351, 0.4999, 0.0117], ["C", 0.4994, 0.8353, 0.015], ["C", 0.4985, 0.3312, 0.0125], ["C", 0.6698, 0.6687, 0.013], ["C", 0.8318, 0.0001, 0.0121], ["C", 0.6693, 0.1704, 0.0142], ["C", 0.8337, 0.5032, 0.0129], ["C", 0.0045, 0.8358, 0.0132], ["C", 0.0033, 0.334, 0.0132], ["Si", 0.1659, 0.6665, 0.0535], ["Si", 0.3324, 0.9994, 0.0535], ["Si", 0.1667, 0.1668, 0.0542], ["Si", 0.3335, 0.4995, 0.053], ["Si", 0.4998, 0.8338, 0.0544], ["Si", 0.4997, 0.3329, 0.0533], ["Si", 0.6674, 0.6669, 0.0534], ["Si", 0.8328, 0.0001, 0.0534], ["Si", 0.6671, 0.1675, 0.054], ["Si", 0.8332, 0.5009, 0.0533], ["Si", 0.0012, 0.8337, 0.0534], ["Si", 0.001, 0.3334, 0.0535], ["C", 0.1667, 0.5, 0.067], ["C", 0.3333, 0.8333, 0.067], ["C", 0.1667, 1.0, 0.067], ["C", 0.3333, 0.3333, 0.067], ["C", 0.5, 0.6667, 0.067], ["C", 0.5, 0.1667, 0.067], ["C", 0.6667, 0.5, 0.067], ["C", 0.8333, 0.8333, 0.067], ["C", 0.6667, 1.0, 0.067], ["C", 0.8333, 0.3333, 0.067], ["C", 0.0, 0.6667, 0.067], ["C", 0.0, 0.1667, 0.067], ["Si", 0.1667, 0.5, 0.1073], ["Si", 0.3333, 0.8333, 0.1073], ["Si", 0.1667, 1.0, 0.1073], ["Si", 0.3333, 0.3333, 0.1073], ["Si", 0.5, 0.6667, 0.1073], ["Si", 0.5, 0.1667, 0.1073], ["Si", 0.6667, 0.5, 0.1073], ["Si", 0.8333, 0.8333, 0.1073], ["Si", 0.6667, 1.0, 0.1073], ["Si", 0.8333, 0.3333, 0.1073], ["Si", 0.0, 0.6667, 0.1073], ["Si", 0.0, 0.1667, 0.1073], ["C", 0.1667, 0.6667, 0.1208], ["C", 0.3333, 0.0, 0.1208], ["C", 0.1667, 0.1667, 0.1208], ["C", 0.3333, 0.5, 0.1208], ["C", 0.5, 0.8333, 0.1208], ["C", 0.5, 0.3333, 0.1208], ["C", 0.6667, 0.6667, 0.1208], ["C", 0.8333, 0.0, 0.1208], ["C", 0.6667, 0.1667, 0.1208], ["C", 0.8333, 0.5, 0.1208], ["C", 0.0, 0.8333, 0.1208], ["C", 0.0, 0.3333, 0.1208], ["Si", 0.1667, 0.6667, 0.161], ["Si", 0.3333, 0.0, 0.161], ["Si", 0.1667, 0.1667, 0.161], ["Si", 0.3333, 0.5, 0.161], ["Si", 0.5, 0.8333, 0.161], ["Si", 0.5, 0.3333, 0.161], ["Si", 0.6667, 0.6667, 0.161], ["Si", 0.8333, 0.0, 0.161], ["Si", 0.6667, 0.1667, 0.161], ["Si", 0.8333, 0.5, 0.161], ["Si", 0.0, 0.8333, 0.161], ["Si", 0.0, 0.3333, 0.161], ["C", 1.0, 0.5, 0.1743], ["C", 0.1667, 0.8333, 0.1743], ["C", 0.0, 0.0, 0.1743], ["C", 0.1667, 0.3333, 0.1743], ["C", 0.3333, 0.6667, 0.1743], ["C", 0.3333, 0.1667, 0.1743], ["C", 0.5, 0.5, 0.1743], ["C", 0.6667, 0.8333, 0.1743], ["C", 0.5, 1.0, 0.1743], ["C", 0.6667, 0.3333, 0.1743], ["C", 0.8333, 0.6667, 0.1743], ["C", 0.8333, 0.1667, 0.1743], ["Si", 1.0, 0.5, 0.2146], ["Si", 0.1667, 0.8333, 0.2146], ["Si", 0.0, 0.0, 0.2146], ["Si", 0.1667, 0.3333, 0.2146], ["Si", 0.3333, 0.6667, 0.2146], ["Si", 0.3333, 0.1667, 0.2146], ["Si", 0.5, 0.5, 0.2146], ["Si", 0.6667, 0.8333, 0.2146], ["Si", 0.5, 1.0, 0.2146], ["Si", 0.6667, 0.3333, 0.2146], ["Si", 0.8333, 0.6667, 0.2146], ["Si", 0.8333, 0.1667, 0.2146], ["C", 0.1667, 0.6667, 0.2281], ["C", 0.3333, 0.0, 0.2281], ["C", 0.1667, 0.1667, 0.2281], ["C", 0.3333, 0.5, 0.2281], ["C", 0.5, 0.8333, 0.2281], ["C", 0.5, 0.3333, 0.2281], ["C", 0.6667, 0.6667, 0.2281], ["C", 0.8333, 0.0, 0.2281], ["C", 0.6667, 0.1667, 0.2281], ["C", 0.8333, 0.5, 0.2281], ["C", 0.0, 0.8333, 0.2281], ["C", 0.0, 0.3333, 0.2281], ["H", 0.1667, 0.6667, 0.2509], ["H", 0.3333, 0.0, 0.2509], ["H", 0.1667, 0.1667, 0.2509], ["H", 0.3333, 0.5, 0.2509], ["H", 0.5, 0.8333, 0.2509], ["H", 0.5, 0.3333, 0.2509], ["H", 0.6667, 0.6667, 0.2509], ["H", 0.8333, 0.0, 0.2509], ["H", 0.6667, 0.1667, 0.2509], ["H", 0.8333, 0.5, 0.2509], ["H", 0.0, 0.8333, 0.2509], ["H", 0.0, 0.3333, 0.2509], ["Si", 0.0207, 0.2876, 0.7795], ["Si", 0.1863, 0.1489, 0.749], ["O", 0.4852, 0.7647, 0.8196], ["N", 0.6494, 0.1514, 0.7425], ["O", 0.4728, 0.4777, 0.6196], ["O", 0.0169, 0.0162, 0.9663], ["O", 0.3012, 0.1487, 0.9655], ["O", 0.2131, 0.7811, 0.6726], ["O", 0.1669, 0.2999, 0.9643], ["O", 0.0583, 0.9783, 0.7503], ["N", 0.68, 0.3339, 0.9623], ["Si", 0.4905, 0.8451, 0.9551], ["O", 0.034, 0.7475, 0.7743], ["Si", 0.4898, 0.826, 0.6293], ["N", 0.7717, 0.8211, 0.6583], ["O", 0.6241, 0.8173, 0.9662], ["Si", 0.0783, 0.9851, 0.8943], ["O", 0.8374, 0.1749, 0.6167], ["O", 0.3476, 0.6831, 0.6174], ["O", 0.205, 0.6927, 0.9151], ["O", 0.9616, 0.2796, 0.7132], ["O", 0.14, 0.1216, 0.9176], ["Si", 0.4519, 0.2649, 0.7909], ["O", 0.3309, 0.1936, 0.6182], ["O", 0.7809, 0.8258, 0.9239], ["Si", 0.9928, 0.4335, 0.7279], ["O", 0.4829, 0.2956, 0.9245], ["Hf", 0.5796, 0.6565, 0.9299], ["Si", 0.829, 0.6964, 0.655], ["N", 0.0288, 0.8241, 0.9145], ["Si", 0.7633, 0.5454, 0.7153], ["Si", 0.1721, 0.8846, 0.655], ["Si", 0.5501, 0.4543, 0.8394], ["O", 0.9805, 0.4679, 0.619], ["O", 0.3083, 0.3182, 0.6655], ["Si", 0.5145, 0.7272, 0.8513], ["O", 0.2219, 0.19, 0.7156], ["O", 0.5328, 0.587, 0.8511], ["Si", 0.9986, 0.8076, 0.7453], ["Si", 0.345, 0.6838, 0.904], ["N", 0.8433, 0.455, 0.731], ["N", 0.5108, 0.0031, 0.9648], ["O", 0.4703, 0.407, 0.8081], ["O", 0.3168, 0.9696, 0.9183], ["O", 0.8387, 0.3391, 0.918], ["O", 0.836, 0.0916, 0.8388], ["Si", 0.6915, 0.0617, 0.7688], ["O", 0.2779, 0.8161, 0.8015], ["O", 0.9868, 0.0106, 0.6188], ["N", 0.9991, 0.8354, 0.6586], ["O", 0.662, 0.8524, 0.8663], ["Si", 0.8912, 0.2598, 0.8307], ["N", 0.0152, 0.1139, 0.6734], ["Hf", 0.5007, 0.1269, 0.9301], ["O", 0.1948, 0.8649, 0.621], ["Si", 0.9466, 0.9613, 0.6519], ["Si", 0.1966, 0.1661, 0.6818], ["O", 0.4947, 0.9738, 0.6182], ["O", 0.4568, 0.9665, 0.8448], ["O", 0.0466, 0.3187, 0.8137], ["Si", 0.1996, 0.7445, 0.7072], ["O", 0.7759, 0.5775, 0.6808], ["O", 0.8105, 0.3274, 0.8107], ["O", 0.3349, 0.1911, 0.7652], ["Si", 0.8452, 0.317, 0.6318], ["O", 0.169, 0.819, 0.9633], ["O", 0.945, 0.9756, 0.876], ["N", 0.6719, 0.9101, 0.7507], ["O", 0.0681, 0.7749, 0.7182], ["N", 0.0094, 0.6104, 0.8264], ["N", 0.8101, 0.7157, 0.7354], ["N", 0.3554, 0.8468, 0.7229], ["O", 0.9814, 0.4815, 0.9652], ["O", 0.0381, 0.4237, 0.761], ["O", 0.4919, 0.8245, 0.9207], ["O", 0.6341, 0.8331, 0.6157], ["Si", 0.158, 0.1519, 0.9512], ["O", 0.8076, 0.6367, 0.6219], ["Si", 0.7789, 0.2453, 0.8885], ["O", 0.122, 0.5674, 0.711], ["O", 0.8357, 0.1956, 0.9654], ["Si", 0.8129, 0.0032, 0.8689], ["Si", 0.8505, 0.4646, 0.8335], ["O", 0.5682, 0.007, 0.7931], ["Si", 0.4451, 0.8923, 0.8144], ["N", 0.8661, 0.3481, 0.86], ["Hf", 0.5578, 0.9668, 0.7182], ["Si", 0.1049, 0.7167, 0.8017], ["Si", 0.1752, 0.8188, 0.9283], ["Si", 0.8963, 0.1795, 0.6846], ["O", 0.127, 0.2405, 0.7653], ["N", 0.5347, 0.5067, 0.9628], ["O", 0.8663, 0.6993, 0.9647], ["Si", 0.6614, 0.8553, 0.6765], ["O", 0.6094, 0.3277, 0.7758], ["O", 0.8736, 0.2963, 0.6645], ["O", 0.2418, 0.0493, 0.6692], ["N", 0.7141, 0.5649, 0.9198], ["O", 0.6995, 0.3203, 0.6202], ["O", 0.7207, 0.5004, 0.8368], ["O", 0.4014, 0.141, 0.8151], ["Hf", 0.404, 0.1136, 0.8567], ["Si", 0.6104, 0.4283, 0.9423], ["O", 0.6029, 0.406, 0.7236], ["O", 0.1866, 0.3362, 0.6177], ["Si", 0.6701, 0.3214, 0.7444], ["O", 0.6069, 0.751, 0.7059], ["N", 0.7306, 0.028, 0.6871], ["Si", 0.3267, 0.3341, 0.6316], ["O", 0.5031, 0.8122, 0.6631], ["O", 0.3759, 0.7042, 0.8704], ["O", 0.2047, 0.0191, 0.8715], ["O", 0.598, 0.1651, 0.891], ["O", 0.8567, 0.1495, 0.7789], ["Si", 0.8416, 0.3397, 0.9517], ["O", 0.3764, 0.5585, 0.914], ["Si", 0.8582, 0.7306, 0.9298], ["O", 0.35, 0.6958, 0.9666], ["O", 0.8093, 0.1112, 0.8928], ["O", 0.478, 0.3215, 0.8613], ["Si", 0.7057, 0.7954, 0.7345]]}, "definitions": "The barrier for holes is the channel's valence edge less the insulator's, and that for electrons is the insulator's conduction edge less the channel's. By our own rule, the glass's valence edge passes over one filled level for every 20 anions, which in oxides usually puts it 0.2 to 0.7 eV under the highest, and with nitrogen can put it further. Its conduction edge passes over up to as many empty levels that are spread over fewer than ten atoms.", "run_times": ["r²SCAN and HSE06 on the channel's crystal (8 atoms): 8 s on 16 vCPUs (Intel Xeon).", "melt, quench and vibrations of the glass with PET-MAD, 6 runs (113 atoms): 2,670 to 3,103 s each on 4 vCPUs (AMD EPYC).", "r²SCAN relaxation of the glass in the DFT code, 6 runs (113 atoms): 217 to 506 s each on 16 vCPUs (Intel Xeon).", "levels of the glass in the DFT code, once with HSE06 and twice with dielectric-dependent PBE0, 6 runs (113 atoms): 261 to 676 s each on 16 vCPUs (Intel Xeon).", "melt and quench of the insulator on the channel with PET-MAD, 10 runs (289 atoms): 1,515 to 3,102 s each on 16 vCPUs (AMD EPYC).", "r²SCAN relaxation of the stack in the DFT code, 10 runs (385 atoms): 220 to 1,001 s each on 16 vCPUs (Intel Xeon)."]}